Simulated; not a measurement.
{"formula": "LaPaGe2O8", "space_group": "I-4m2", "property": "refractive index and optical absorption", "method": {"name": "r²SCAN by independent particles, moved to HSE06's gap, without excitons, local fields, phonons or spin–orbit coupling", "program": "dft", "known_error": "In our tests on 54 crystals with direct gaps over 1.2 eV, it missed the refractive index measured below the gap by 3% on average, while Abbe numbers were about a quarter too high, and absorption near the edge was often only half the measured."}, "notes": ["The onsets share the error of HSE06's gap. In our three tests on gaps that end in an empty f level, HSE06 without spin–orbit coupling lay 0 to 1.1 eV above the measured optical gap.", "Coordinates of k are in the reciprocal axes of the conventional cell.", "The remaining notes are on the crystal's structure and ground state.", "Few compounds of Pa have been made, so a missing competing phase is likelier than usual.", "Where empty 5f levels set the gap, that in r²SCAN can be far narrower than a hybrid functional's, and we haven't tested it against measurement.", "With spin–orbit coupling a gap in r²SCAN is usually too narrow, so it needn't be nearer the real one than the gap without."], "caution": "Some of these results are doubtful; see the notes after them.", "structure": {"cell": {"a": 7.208, "c": 6.471}, "sites": [["La", "2a", 0, 0, 0], ["Pa", "2c", 0, 0.5, 0.25], ["Ge", "2b", 0, 0, 0.5], ["Ge", "2d", 0, 0.5, 0.75], ["O", "8i", 0.1925, 0, 0.6685], ["O", "8i", 0.3261, 0, 0.0612]], "relaxed_in": "r²SCAN", "starting_structure": "a calculated one from the Alexandria database"}, "values": {"refractive_index_at_long_wavelengths": 1.94, "electronic_permittivity": 3.77, "refractive_index_at_589_nm": 1.99, "refractive_index_at_589_nm_by_polarisation": {"across c": 1.96, "along c": 2.04}, "birefringence_at_long_wavelengths": 0.081, "birefringence_at_589_nm": 0.087, "abbe_number": 30, "onset_of_direct_absorption_at_1_per_μm_eV": 4.68, "onset_above_band_gap_eV": 0.07, "onset_of_direct_absorption_at_10_per_μm_eV": 4.74, "direct_absorption_at_589_nm_per_μm": 0, "efficiency_of_an_ideal_solar_cell_0.5_μm_thick_by_direct_absorption_percent": 0.0}, "ground_state": {"method": "r²SCAN", "program": "dft", "energy_above_hull_meV_per_atom": 54, "magnetic_order": "none"}, "notes_on_the_results": {"notes": ["Every transition is moved up by 1.33 eV, which makes the least direct gap 4.66 eV, as in HSE06. The band gap in HSE06 is 4.60 eV, and without phonons nothing is absorbed between the two.", "The transition across r²SCAN's least direct gap, at the zone-boundary point k = (1, 0, 0), is weak: its Kane energy 2|p|²/m is 0.02 eV, as a mean over polarisations (0.03 across c and 0.00 along c). That is summed over the 2 transitions within about 0.03 eV of the lowest. The first transition at that point whose mean Kane energy is 1 eV or more lies 1.56 eV higher. But absorption is strong just above that gap, so the transition across the least direct gap doesn't describe the edge.", "The polarisations' onsets lie close together: their spread, from where one reaches 1 per μm to where all do, is 0.01 eV.", "Up to 12 eV, the mean ε₂, smoothed by 0.1 eV, has peaks of 3.7 at 5.5 eV, 3.9 at 8.9 eV and 4.1 at 11.2 eV.", "If p, d or f levels of Pa form a band edge, spin–orbit coupling mixes them, which can brighten a weak or forbidden transition, though not one that parity forbids. r²SCAN misplaces the f levels of La and Pa, so the transitions from or to them are unreliable.", "Spin–orbit coupling, which is left out, narrows the least direct gap by 0.23 eV, and may move the onsets by as much."]}, "run_times": {"this_property": ["HSE06 single point with band energies (12 atoms, 3×3×3 k-mesh, bands at 4 k-points): 44 s on 16 vCPUs (AMD EPYC).", "r²SCAN single point with independent-particle optics (12 atoms, 5×5×5 k-mesh, 111 bands, k·p interpolation between the k-points): 29 s on 4 vCPUs (AMD EPYC).", "r²SCAN single point with independent-particle optics (12 atoms, 5×5×5 k-mesh, 1 k-point for the optics, 44 empty bands): 11 s on 4 vCPUs (AMD EPYC).", "Together these used 14 vCPU-minutes."]}}